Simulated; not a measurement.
{"formula": "BiRuS", "space_group": "P2_1/c", "property": "lattice thermal conductivity", "of": {"temperature_K": 300}, "method": {"name": "the phonons' Boltzmann equation with three-phonon, four-phonon and isotope scattering, and wave-like tunnelling between branches, on forces from r²SCAN", "program": "The DFT code, phono3py 4.13 and FourPhonon 1.3, with our own scripts for the force constants", "known_error": "In our test of r²SCAN near 300 K on 44 crystals that are bonded in three dimensions, it lay typically 13% above single crystals' measured values and 50% above polycrystals', and one in ten was off by a factor of 2."}, "notes": ["The conductivity is a mean over directions, for the perfect lattice as it is at 0 K, whether or not that survives to this temperature.", "The force constants were fitted to the forces in 118 randomly displaced supercells, with Born charges found by perturbation theory with r²SCAN.", "The strongest bonds set the cubic forces' share, which says little of a loosely held atom.", "The carriers' medians are weighted by the heat that each mode carries, and that of the free path needn't be the product of the other two. These medians follow whichever modes still carry the heat, so more scattering can raise them.", "Branches are counted from the lowest at each wavevector.", "The phonons' mesh has 729 wavevectors, and a listed mode's share of the heat is that of all its equivalent wavevectors together. The modes nearest Γ also stand for the longer waves that the mesh misses, so their shares, and those of the lowest frequencies, depend on the mesh.", "The grains' walls are taken to scatter every phonon. The values by axis within one grain include tunnelling.", "The crystal is taken as perfectly ordered, and any mixing of its elements on one kind of site, as in a solid solution, would usually lower the conductivity, and greatly if their masses differ widely.", "Wavevectors q are in the reciprocal axes of the conventional cell.", "The vibrations are calculated without spin–orbit coupling, which can shift them with such heavy atoms.", "The remaining notes are on the crystal's structure and ground state.", "Without spin–orbit coupling, the gap in r²SCAN of a compound of Pb, Bi or Po can be far wider than the real one, as it is in PbTe and Bi₂Te₃."], "values": {"conductivity_W_per_m_K": 16, "conductivity_by_axis_W_per_m_K": {"a": 16, "b": 15, "c": 16}, "principal_conductivities_W_per_m_K": [15, 15, 17], "isotopically_pure_conductivity_W_per_m_K": 16, "conductivity_in_100_nm_grains_W_per_m_K": 5.2, "conductivity_by_axis_within_one_100_nm_grain_W_per_m_K": {"a": 5.2, "b": 5.4, "c": 5.2}, "frequency_below_which_heat_is_carried_in_100_nm_grains_cm-1": {"50%": 62, "90%": 112}, "percent_of_heat_by_the_lowest_three_branches_in_100_nm_grains": 75, "lattice_thermal_diffusivity_mm2_per_s": 8.1, "isochoric_heat_capacity_MJ_per_m3_K": 1.92, "heat_carriers": {"median_free_path_nm": 270, "median_speed_km_per_s": 2.7, "median_lifetime_ps": 84, "percent_of_heat_capacity_that_carries_half_the_heat": 0.53}, "frequency_below_which_heat_is_carried_cm-1": {"50%": 41, "90%": 79}, "percent_of_heat_by_frequency_cm-1": {"0 to 20": 7, "20 to 40": 38, "40 to 60": 29, "60 to 80": 17, "80 to 100": 4, "100 to 120": 2, "over 120": 3}, "percent_of_heat_by_branch": {"1": 36, "2": 25, "3": 29, "4": 2, "5": 1, "6": 1, "7 to 36": 6}, "modes_that_carry_the_most_heat": [{"branch": 3, "at": "q = (1/9, 0, −1/9)", "equivalent_wavevectors": 2, "frequency_cm-1": 33, "speed_km_per_s": 4.6, "lifetime_ps": 340, "percent_of_heat": 4.2}, {"branch": 3, "at": "q = (1/9, 0, 0)", "equivalent_wavevectors": 2, "frequency_cm-1": 31, "speed_km_per_s": 4.8, "lifetime_ps": 260, "percent_of_heat": 3.5}, {"branch": 3, "at": "q = (0, 0, 1/9)", "equivalent_wavevectors": 2, "frequency_cm-1": 31, "speed_km_per_s": 4.8, "lifetime_ps": 230, "percent_of_heat": 3.0}, {"branch": 3, "at": "q = (0, 1/9, 0)", "equivalent_wavevectors": 2, "frequency_cm-1": 31, "speed_km_per_s": 5.0, "lifetime_ps": 190, "percent_of_heat": 2.8}, {"branch": 3, "at": "q = (0, 1/9, 1/9)", "equivalent_wavevectors": 4, "frequency_cm-1": 41, "speed_km_per_s": 4.6, "lifetime_ps": 120, "percent_of_heat": 2.4}, {"branch": 3, "at": "q = (1/9, 1/9, 0)", "equivalent_wavevectors": 4, "frequency_cm-1": 41, "speed_km_per_s": 4.7, "lifetime_ps": 110, "percent_of_heat": 2.4}, {"branch": 1, "at": "q = (1/9, 0, 0)", "equivalent_wavevectors": 2, "frequency_cm-1": 17, "speed_km_per_s": 2.6, "lifetime_ps": 460, "percent_of_heat": 1.8}, {"branch": 1, "at": "q = (1/9, 1/9, −1/9)", "equivalent_wavevectors": 4, "frequency_cm-1": 25, "speed_km_per_s": 2.8, "lifetime_ps": 230, "percent_of_heat": 1.7}], "heat_capacity_weighted_anharmonic_linewidth_percent_of_frequency": 0.62, "cubic_forces_at_classical_thermal_displacements_percent_of_harmonic": 13, "four_phonon_percent_of_heat_carrying_phonons_scattering": 2, "tunnelling_percent_of_conductivity": 0}, "structure": {"cell": {"a": 6.388, "b": 6.267, "c": 6.367, "beta": 111.98}, "sites": [["Bi", "4e", 0.1489, 0.1317, 0.3689], ["Ru", "4e", 0.3056, 0.52, 0.3053], ["S", "4e", 0.3571, 0.6352, 0.6742]], "relaxed_in": "r²SCAN", "starting_structure": "a guess, made by putting other elements into another crystal's structure, and relaxing or resizing it with learned potentials"}, "ground_state": {"method": "r²SCAN", "program": "dft", "energy_above_hull_meV_per_atom": 0, "magnetic_order": "none"}, "notes_on_the_results": {"notes": ["The direction of the lowest principal value lies along b.", "The conductivity would be 2% higher without four-phonon scattering, and 1% lower in the relaxation-time approximation.", "Our own correction for the longest sound waves, which phono3py's mesh samples poorly, gives 16% of the conductivity.", "By the fitted force constants, the lowest optical mode at Γ is 77 cm⁻¹, with 92% of its kinetic energy on Bi; and the lowest mode of the waves that double the cell, at q = (1/2, 0, 0), is 60 cm⁻¹, moving the atoms mostly along c, with 65% of its kinetic energy on Bi and 25% on Ru. A mode can be low because its atoms are heavy, so these shares needn't show which atom is held most loosely.", "A separate calculation of its harmonic spectrum, by frozen waves, found no imaginary mode at its own wavevectors."]}, "run_times": {"this_property": ["Drawing of randomly displaced supercells: 2 s on 4 vCPUs (AMD EPYC).", "r²SCAN single point, 104 runs: from 7 s (48 atoms, 2×2×2 k-mesh) to 31 s (60 atoms, 16 k-points) on 16 vCPUs (AMD EPYC), summing to 25 min.", "r²SCAN single point, 18 runs (36 atoms): from 20 s (2×2×2 k-mesh) to 30 s (9 k-points) on 4 vCPUs (AMD EPYC), summing to 7.8 min.", "r²SCAN DFPT permittivity and Born charges with their ground state (12 atoms, 180 k-points, 8×8×8 k-mesh for the density and further k-points of its own for the field's response): 3.0 min on 16 vCPUs (AMD EPYC).", "phono3py and FourPhonon, phonon Boltzmann transport with three-phonon scattering and randomly sampled four-phonon processes, after a fit of force constants to given forces (12 atoms, 729 three-phonon q-points): 5.9 min on 16 vCPUs (Intel Xeon).", "Together these used 9.6 vCPU-hours."]}}